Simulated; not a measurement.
{"formula": "Mg4Ir", "space_group": "I4/m", "property": "electric field gradients and quadrupole couplings", "method": {"name": "r²SCAN", "program": "dft", "known_error": "These runs use's own PAW data, which differ from the ground state's."}, "notes": ["The gradients are for atoms at rest. Vzz is the tensor's principal value of largest size. A coupling is the size of eQVzz/h, for the isotope's tabulated quadrupole moment Q (Stone, IAEA, INDC(NDS)-0833, 2021).", "Spin–orbit coupling is left out, which can move the gradients at and beside Ir. In our tests it moved some heavy elements' by next to nothing, and Bi's in Bi₂Se₃ by over half."], "caution": "Some of these results are doubtful; see the notes after them.", "structure": {"cell": {"a": 6.464, "c": 4.259}, "sites": [["Mg", "8h", 0.2136, 0.3871, 0], ["Ir", "2a", 0, 0, 0]], "relaxed_in": "r²SCAN", "starting_structure": "a calculated one from the Alexandria database"}, "values": {"sites": {"Mg": {"Vzz_1e21_V_per_m2": 1.83, "asymmetry": 0.65, "isotope": "25Mg", "quadrupole_coupling_size_MHz": 8.8, "highest_NQR_line_MHz": 2.47}, "Ir": {"Vzz_1e21_V_per_m2": 4.54, "asymmetry": 0.0, "Vzz_axis": "along c", "isotope": "191Ir", "quadrupole_coupling_size_MHz": 89.5, "highest_NQR_line_MHz": 44.8}}}, "ground_state": {"method": "r²SCAN", "program": "dft", "energy_above_hull_meV_per_atom": 83, "magnetic_order": "none"}, "notes_on_the_results": {"notes": ["By Löwdin's projections in the DFT code, Ir's d orbitals hold 8.75 electrons, and dxy + dx²−y² − (dxz + dyz)/2 − dz² is −0.05, with z along the axis of Vzz. These counts move charge from anions to cations, so they compare only between sites with like neighbours, and to about 0.03 electron. A positive imbalance makes Vzz more positive, but uneven p orbitals, which aren't counted, often outweigh it.", "The gradient at Ir is less sure than the known error says.", "At Mg, a coarser mesh of k-points may change the gradient by up to a quarter, or by 0.04 × 10²¹ V/m² where it is small."]}, "run_times": {"this_property": ["r²SCAN single point with electric field gradients (5 atoms, 4,860 k-points): 50 s on 4 vCPUs (Intel Xeon).", "r²SCAN single point with electric field gradients on a coarser k-mesh as a check (5 atoms, 2,592 k-points): 27 s on 4 vCPUs (Intel Xeon).", "r²SCAN single point (5 atoms, 1,215 k-points): 15 s on 4 vCPUs (Intel Xeon).", "Together these used 6.1 vCPU-minutes."]}}